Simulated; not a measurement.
{"formula": "CuInO2", "space_group": "R-3m", "property": "point defect", "of": {"defect": "interstitial Cu"}, "method": {"name": "HSE06 supercell at one k-point, with the atoms held where r²SCAN left them after a search in PBEsol, and corrected for its size", "program": "VASP 6.6.1, with our DFT code for the band gap and the permittivities, and pydefect 0.10.1 for the correction", "known_error": "This sort of defect wasn't checked systematically, but donors' levels deeper than 0.1 eV were 0.3 eV from measured ones on average, and anion vacancies' 0.5 eV."}, "notes": ["Charges from +3 to −1 were calculated, in a supercell of 64 atoms whose images lie 9.6 Å apart. There, at one mean-value k-point, away from Γ, VASP relaxed nine defect structures with PBEsol, and then, with r²SCAN, the best at each charge that the defect held. A relaxation stops, often at its first step in the second functional, once it is predicted to gain under 4 meV more in the first or 8 meV in the second, and that gain is counted. One that runs out of steps may have up to 50 meV left. The size correction (after Kumagai and Oba) uses a static permittivity of 6.7 to 9.0 by axis.", "Where Cu has a partly filled d or f shell, its levels are less sure, since its structures and spins are r²SCAN's, and a hybrid too can misplace such a shell.", "Only its likeliest places were calculated, so a lower one may have been missed. Only the nearest neighbours are listed, so longer bonds may be left out.", "A shallow level's depth isn't the hybrid's own, since the model takes its mass and permittivity from the study in r²SCAN.", "The remaining notes are on the crystal's structure and ground state.", "r²SCAN binds monovalent Cu in oxides too weakly against divalent Cu and the metal, by about 0.1 eV for each Cu atom in our test against measurement. So it makes Cu₂O unstable against CuO and Cu, though the real one is stable.", "r²SCAN puts Cu's and Ag's filled d levels too high, so such a compound's gap is typically 0.8 to 1.5 eV too narrow, and can close."], "values": {"host_band_gap_eV": 1.69, "stable_charges": [1, 0], "transition_levels": [{"charges": "+1/0", "above_valence_band_eV": 1.59, "below_conduction_band_eV": 0.1, "kind": "shallow donor"}]}, "structure": {"cell": {"a": 3.307, "c": 17.318}, "sites": [["Cu", "3a", 0, 0, 0], ["In", "3b", 0, 0, 0.5], ["O", "6c", 0, 0, 0.1056]], "relaxed_in": "r²SCAN", "starting_structure": "a measured one from the Crystallography Open Database"}, "ground_state": {"method": "r²SCAN", "program": "our DFT code", "energy_above_hull_meV_per_atom": 21, "magnetic_order": "none"}, "notes_on_the_results": {"notes": ["VASP then ran HSE06 on two of the defect's structures and on the perfect cell, with the atoms held. Those are the states that were stable in r²SCAN or might become so, and the hybrid hasn't tested any other charge. The valence-band top is the perfect cell's highest level, moved by r²SCAN's step from its k-point to the true top, and the gap of 1.7 eV is HSE06's by our DFT code.", "As the Fermi level rises through the gap, the defect's charge goes from +1 to 0. (+1/0) is shallow: no deeper state of its electron was found, and a hydrogen-like model with a calculated band mass of 0.5 free-electron masses binds it by roughly 0.1 eV. No negative state was found to be stable in the gap.", "Counting from the valence-band top, the study from r²SCAN's energies, in the same gap, has (+1/0) shallow, about 0.1 eV from the conduction-band bottom by a hydrogen-like model.", "At a charge of +1, it has 3 O at 2.26 to 2.29 Å and 3 Cu at 2.32 Å."]}, "run_times": {"this_property": ["Our DFT code, r²SCAN single point (4 atoms, 196 k-points): 5 s on 4 vCPUs (AMD EPYC).", "Our DFT code, HSE06 single point with band energies (4 atoms, 256 k-points, bands at 2 k-points): 20 s on 16 vCPUs (AMD EPYC).", "Our DFT code, r²SCAN single point with band energies (4 atoms, 432 k-points, bands at 4 k-points): 5 s on 4 vCPUs (AMD EPYC).", "Our DFT code, r²SCAN DFPT Γ-point phonons, permittivity and Born charges with their ground state (4 atoms, 500 k-points, further k-points of its own for the field's response): 23 s on 16 vCPUs (AMD EPYC).", "pydefect, finite-size charge corrections, 11 runs: 2 to 3 s each on 4 vCPUs (AMD EPYC), summing to 23 s.", "Its runs, timed or not, include those on the perfect crystal, and the semilocal search for the defect's structures."]}}